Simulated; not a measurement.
{"formula": "Ni12AlSn3", "space_group": "P4/mmm", "property": "Mössbauer parameters", "of": {"nucleus": "119Sn"}, "method": {"name": "r²SCAN", "program": "dft", "known_error": "In our tests its isomer shifts missed 27 measured ones by 0.12 mm/s on average, and its splittings were typically a quarter off, and too large for tin(II)."}, "notes": ["The parameters are for atoms at rest. Velocities are for the γ ray of 23.87 keV. The splitting has the sign of eQVzz, for the excited level's tabulated quadrupole moment Q of −132 mb (Stone, IAEA, INDC(NDS)-0833, 2021). A site's number counts its element's sites in the structure's order.", "The hyperfine field rests on the calculated magnetic order, leaves out its orbital and dipolar parts, and isn't given as a value. At Sb in Pd₂MnSb it was 15% too large (Phys. Rev. C 13, OSTI 7362589).", "The isomer shift is against CaSnO₃ or SnO₂, from the density at the nucleus by a straight line that is fitted to the measured shifts of 27 sites. How well it ranks similar crystals hasn't been tested.", "Spin–orbit coupling is left out, which can move the gradients at and beside Sn. In our tests it moved some heavy elements' by next to nothing, and Bi's in Bi₂Se₃ by over half.", "The gradients are those of the magnetic state, whose order, uneven filling of the orbitals or slight distortion can give a site a gradient or an asymmetry that the structure's symmetry forbids."], "caution": "The crystal's structure or ground state is in some doubt; see the notes after the results.", "values": {"sites": {"Sn1": {"isomer_shift_mm_per_s": 1.4, "quadrupole_splitting_mm_per_s": -0.02, "Vzz_1e21_V_per_m2": 0.25, "asymmetry": 0, "Vzz_axis": "along c", "contact_hyperfine_field_T": null}, "Sn2": {"isomer_shift_mm_per_s": 1.42, "quadrupole_splitting_mm_per_s": -0.13, "Vzz_1e21_V_per_m2": 1.6, "asymmetry": 0, "Vzz_axis": "along c", "contact_hyperfine_field_T": null}}, "mean_isomer_shift_mm_per_s": 1.41}, "structure": {"cell": {"a": 3.659, "c": 14.531}, "sites": [["Ni", "1a", 0, 0, 0], ["Ni", "1b", 0, 0, 0.5], ["Ni", "2g", 0, 0, 0.2447], ["Ni", "4i", 0, 0.5, 0.115], ["Ni", "4i", 0, 0.5, 0.372], ["Al", "1c", 0.5, 0.5, 0], ["Sn", "1d", 0.5, 0.5, 0.5], ["Sn", "2h", 0.5, 0.5, 0.2438]], "relaxed_in": "r²SCAN", "starting_structure": "a calculated one from the Alexandria database"}, "ground_state": {"method": "r²SCAN", "program": "dft", "energy_above_hull_meV_per_atom": 10, "magnetic_order": "ferromagnetic", "kind_of_order_is_decided_in_this_method": false}, "notes_on_the_results": {"notes": ["At Sn1 the calculation gives a contact hyperfine field of −1.7 T, counted as positive along the crystal's net spin moment.", "At Sn2 the calculation gives a contact hyperfine field of −1.6 T, counted as positive along the crystal's net spin moment.", "By Löwdin's projections, Sn1's valence shell holds 1.47 s and 3.03 p electrons, of which the p orbital along the axis of Vzz holds 1.01 electrons, and the two across it 1.01 each on average; Sn2's valence shell holds 1.47 s and 3.02 p electrons, of which the p orbital along the axis of Vzz holds 1.00 electrons, and the two across it 1.01 each on average. These counts move charge from anions to cations, so they compare only between sites with like neighbours, and to about 0.03 electron. In our tests an imbalance of under 0.2 electron followed the gradient poorly. In a few test crystals an s electron was worth about +3.6 mm/s of shift, and a p electron −0.4.", "The remaining notes are on the crystal's structure and ground state.", "The magnetic order is undecided, since the lowest states are too close to rank with confidence. DFT often gives a metal weak moments that the real one lacks, so this one's may not be real."]}, "run_times": {"this_property": ["r²SCAN single point with electric field gradients, 2 runs (16 atoms, spin-polarised): 36 s (484 k-points) and 2.0 min (972 k-points) on 16 vCPUs (AMD EPYC).", "r²SCAN single point (16 atoms, 1,296 k-points, spin-polarised): 2.4 min on 16 vCPUs (AMD EPYC).", "Together these used 81 vCPU-minutes."]}}